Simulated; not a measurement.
{"formula": "AmO2(H2AsO4)2·H2O", "space_group": "C2/c", "property": "relaxed structure and formation energy", "method": {"name": "r²SCAN+rVV10", "program": "dft", "known_error": "On molecular and organic crystals with hydrogen in our tests, none with a Hubbard U, it put 14 formation energies 0.1 eV per atom below their measured enthalpies, and made volumes 5% too small, on average."}, "notes": ["DFT took every step of the relaxation. No distortion of lower symmetry was looked for, except any that an order of spins or orbitals brings, so the crystal may be unstable against one.", "The values with spin–orbit coupling rest on a further run, with no atom moved and the spins started along c. All the others leave it out. With Pa to Cm we haven't tested the coupling's effect on the formation energy against measurement, and it can differ much between functionals and between programs.", "The hull is built from a list of measured and predicted phases of these elements, in the same method. Most of those were relaxed by a learned potential and then loosely by DFT, which in a few left the potential's cell as it was.", "In our tests the cohesive energies of Th to Cm missed by up to 1 eV per atom.", "The density takes Am's mass number as 243.", "The formation energy leaves out zero-point energy, which matters with so much hydrogen.", "A label such as H1 counts that element's sites, in the structure's order.", "Nearly all the compounds of Am from which the hull is built are copies of like elements' compounds, so a missing competing phase is likelier than usual.", "A partly filled 5f shell has several states in r²SCAN, and a calculation can end in one that is up to 0.1 eV per atom above the lowest, with another gap and another ranking of the magnetic orders. In our tests against measurement, r²SCAN bound trivalent americium too weakly, by about 0.8 eV for each Am atom, and tetravalent by 0.4. So it can make americium divalent where it really isn't.", "The moments on americium are the spins alone, without the orbital moment, which opposes the spin and is usually as large or larger. The real moments on americium, and their order, may be quite different, or they may vanish.", "Americium has no stable isotope, so this crystal is radioactive.", "r²SCAN+rVV10 can choose the wrong magnetic order, or give one to a crystal that really has none."], "caution": "Some of these results are doubtful; see the notes after them.", "structure": {"cell": {"a": 13.089, "b": 8.728, "c": 8.847, "beta": 125.47}, "sites": [["Am", "4e", 0, 0.1534, 0.25], ["H", "8f", 0.0611, 0.1884, 0.7537], ["H", "8f", 0.099, 0.3987, 0.081], ["H", "8f", 0.2432, 0.1107, 0.2204], ["As", "8f", 0.1873, 0.5056, 0.4415], ["O", "4e", 0, 0.8766, 0.25], ["O", "8f", 0.0559, 0.1549, 0.481], ["O", "8f", 0.0715, 0.4159, 0.9508], ["O", "8f", 0.1299, 0.3605, 0.2895], ["O", "8f", 0.1958, 0.0442, 0.3417], ["O", "8f", 0.2259, 0.3488, 0.8525]], "relaxed_in": "r²SCAN+rVV10", "before_relaxation": {"source": "a guess, made by putting other elements into another crystal's structure, with its cell estimated from like compounds, by learned potentials and a fit to DFT's volumes", "space_group": "C2/c", "cell": {"a": 13.294, "b": 9.068, "c": 9.063, "beta": 124.21}, "sites": [["Am", "4e", 0, 0.1577, 0.25], ["H", "8f", 0.0142, 0.1717, 0.6757], ["H", "8f", 0.1067, 0.4025, 0.0873], ["H", "8f", 0.2383, 0.0963, 0.2166], ["As", "8f", 0.1891, 0.4967, 0.4419], ["O", "4e", 0, 0.8893, 0.25], ["O", "8f", 0.0426, 0.1574, 0.4763], ["O", "8f", 0.0832, 0.4165, 0.9626], ["O", "8f", 0.1202, 0.3644, 0.285], ["O", "8f", 0.1999, 0.0692, 0.3568], ["O", "8f", 0.2374, 0.3685, 0.8639]]}}, "values": {"formation_energy_eV_per_atom": -1.416, "energy_above_hull_meV_per_atom": 15, "cohesive_energy_eV_per_atom": 4.12, "band_gap_eV": 1.79, "gap_is_direct": true, "least_direct_gap_eV": 1.79, "density_g_per_cm3": 4.64, "volume_Å3_per_atom": 10.29, "magnetic_order": "ferromagnetic", "kind_of_order_is_decided_in_this_method": false, "net_moment_μB_per_formula_unit": 3.0, "formation_energy_with_spin_orbit_eV_per_atom": -1.443, "band_gap_with_spin_orbit_eV": 1.72, "dimensions_of_bonding": 1, "is_polar": false, "nearest_neighbours_Å": {"H–O": 0.97, "As–O": 1.67, "Am–O": 1.73}, "neighbours": {"Am": "7 O (2 at 1.73 and 5 at 2.37 to 2.42 Å, the nearest two 179° apart) [distorted AmO₇ pentagonal bipyramid]", "H1": "1 O at 0.97 Å, facing 1 O at 2.28 Å (O–H···O 163°)", "H2 and H3": "1 O at 1.00 Å, facing 1 O at 1.63 to 1.68 Å (O–H···O 174 to 179°)", "As": "4 O (2 at 1.67, 1 at 1.71 and 1 at 1.72 Å) [AsO₄ tetrahedron, angles 103 to 114°]", "O1": "2 H at 0.97 Å (108° apart) and 1 Am at 2.42 Å", "O2": "1 Am at 1.73 Å", "O3 and O6": "1 H at 1.00 Å and 1 As at 1.71 to 1.72 Å", "O4": "1 As at 1.67 Å and 1 Am at 2.37 Å", "O5": "1 H at 1.63 Å (bonded to another atom), 1 As at 1.67 Å and 1 Am at 2.39 Å"}, "lowest_mixture_of_other_formulas": [{"formula": "H2O", "space_group": "R-3", "share_of_atoms": 0.325, "formation_energy_eV_per_atom": -1.067, "structure_is_from": "the Materials Project"}, {"formula": "AmAsO4", "space_group": "I4_1/a", "share_of_atoms": 0.3, "formation_energy_eV_per_atom": -2.393, "structure_is_by_analogy": true}, {"formula": "H5As3O10", "space_group": "P-1", "share_of_atoms": 0.3, "formation_energy_eV_per_atom": -1.202, "structure_is_from": "the Materials Project"}, {"formula": "O2", "space_group": "C2/m", "share_of_atoms": 0.075, "formation_energy_eV_per_atom": -0.068, "structure_is_from": "the Materials Project"}], "energy_above_that_mixture_meV_per_atom": 15}, "notes_on_the_results": {"notes": ["The lowest orders that were compared lie within 1 meV per magnetic atom of each other, so in this method the crystal would order only below about 10 K, if at all, unless other pairs of spins couple more strongly.", "Through its 7 O, Am shares corners with 4 As. Through its 4 O, As shares corners with 2 Am.", "The strongest bonds, judged by their lengths, form chains, and the shortest contact between those is H–O at 1.63 Å. Between atoms other than H it is O–O at 2.63 Å.", "The formation energy is relative to double hcp Am (antiferromagnetic in r²SCAN+rVV10, unlike the real metal), H₂ molecules, grey As and O₂ molecules.", "The magnetic order is undecided, since the lowest states are too close to rank with confidence.", "The band gap is direct, at the zone-boundary point k = (1, 0, 0). Both edges of the gap belong to the majority spin. r²SCAN puts the filled 5f levels of americium too high and the empty ones too low, so the real gap may be much wider than r²SCAN's, as it was by 1.5 to 2 eV in our tests of three dioxides. Here k is in the reciprocal axes of the conventional cell."]}, "run_times": {"relaxation_and_ground_state": ["r²SCAN+rVV10 single point, 18 runs: from 17 s (40 atoms, 24 k-points, light settings) to 3.2 min (40 atoms, 24 k-points, spin-polarised) on 16 vCPUs, summing to 19 min.", "r²SCAN+rVV10 single point, 5 runs (80 atoms, spin-polarised, light settings): from 55 s (16 k-points) to 1.8 min (18 k-points) on 32 vCPUs (Intel Xeon), summing to 6.8 min.", "r²SCAN+rVV10 relaxation, 3 runs (40 atoms, spin-polarised): from 2.4 min (100 k-points, 2 steps) to 7.2 min (24 k-points, 18 steps) on 16 vCPUs (Intel Xeon), summing to 15 min.", "r²SCAN+rVV10 single point with band energies, 3 runs (40 atoms, spin-polarised): from 22 s (16 k-points, bands at 17 k-points) to 4.0 min (100 k-points, bands at 75 k-points) on 16 vCPUs, summing to 6.3 min.", "r²SCAN+rVV10+SOC single point with band energies (40 atoms, 16 k-points, bands at 17 k-points): 8.3 min on 16 vCPUs (Intel Xeon).", "Together these used 17 vCPU-hours."]}}